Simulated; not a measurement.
{"formula": "KPbMgCl6", "space_group": "P-31c", "property": "electric field gradients and quadrupole couplings", "method": {"name": "r²SCAN+rVV10", "program": "dft", "known_error": "In our tests on 74 crystals, none a known magnet or with a U, 83 quadrupole couplings lay typically 10% from the measured ones, but small ones can be far off, and in four salts with nearly degenerate d orbitals Fe's Mössbauer splittings were mostly 1.6 to 3 times too large."}, "notes": ["The gradients are for atoms at rest. Vzz is the tensor's principal value of largest size. A coupling is the size of eQVzz/h, for the isotope's tabulated quadrupole moment Q (Stone, IAEA, INDC(NDS)-0833, 2021).", "Spin–orbit coupling is left out, which can move the gradients at and beside Pb. In our tests it moved some heavy elements' by next to nothing, and Bi's in Bi₂Se₃ by over half.", "We haven't compared a gradient at Pb with measurement, so the known error doesn't cover it.", "The gradients are those of the magnetic state, whose order, uneven filling of the orbitals or slight distortion can give a site a gradient or an asymmetry that the structure's symmetry forbids. Where it makes a site's atoms differ, the largest is given. An NQR line leaves out the hyperfine field of that order, which would split it.", "The remaining notes are on the crystal's structure and ground state.", "r²SCAN+rVV10 can choose the wrong magnetic order, or give one to a crystal that really has none."], "caution": "The crystal's structure or ground state is in some doubt; see the notes after the results.", "values": {"sites": {"K": {"Vzz_1e21_V_per_m2": -0.35, "asymmetry": 0.03, "isotope": "39K", "quadrupole_coupling_size_MHz": 0.511, "highest_NQR_line_MHz": 0.256}, "Pb": {"Vzz_1e21_V_per_m2": 3.23, "asymmetry": 0.0}, "Mg": {"Vzz_1e21_V_per_m2": -0.104, "asymmetry": 0.0, "isotope": "25Mg", "quadrupole_coupling_size_MHz": 0.501, "highest_NQR_line_MHz": 0.15}, "Cl": {"Vzz_1e21_V_per_m2": 10.0, "asymmetry": 0.75, "Vzz_axis": "towards a neighbouring Pb", "isotope": "35Cl", "quadrupole_coupling_size_MHz": 19.8, "highest_NQR_line_MHz": 10.8}}}, "structure": {"cell": {"a": 6.757, "c": 13.187}, "sites": [["K", "2b", 0, 0, 0], ["Pb", "2c", "1/3", "2/3", 0.25], ["Mg", "2d", "2/3", "1/3", 0.25], ["Cl", "12i", 0.023, 0.3811, 0.6372]], "relaxed_in": "r²SCAN+rVV10", "starting_structure": "a calculated one from the Alexandria database"}, "ground_state": {"method": "r²SCAN+rVV10", "program": "dft", "energy_above_hull_meV_per_atom": 74, "magnetic_order": "antiferromagnetic", "kind_of_order_is_decided_in_this_method": false}, "notes_on_the_results": {"notes": ["By Löwdin's projections, Cl's p orbital along the axis of Vzz holds 1.71 electrons, and the two across it 1.93 each on average. These counts move charge from anions to cations, so they compare only between sites with like neighbours, and to about 0.03 electron. In our tests such counts followed large changes of a gradient, but not always those of about 10%.", "The remaining notes are on the crystal's structure and ground state.", "The magnetic order is undecided, since the lowest states are too close to rank with confidence.", "The gap depends on the order: in r²SCAN+rVV10 and on the same k-points, another state, with a net moment of 1.0 μB per formula unit, has a gap that is 0.14 eV narrower.", "The ground state's band edges weren't searched for again with spin–orbit coupling, so its gap with that may be too wide.", "In r²SCAN+rVV10, a gap as narrow as this crystal's is often half the real one, or less.", "By the formula's charges, its Pb has a partly filled s shell, so in the real crystal those ions may split into two valences, and have no moments. In our tests the lowest forms of BaBiO₃, SrBiO₃ and BiO₂ had two Bi sites and no moments."]}, "run_times": {"this_property": ["r²SCAN+rVV10 single point with electric field gradients (36 atoms, 54 k-points, spin-polarised): 98 s on 16 vCPUs (Intel Xeon).", "r²SCAN+rVV10 single point (36 atoms, 54 k-points, spin-polarised): 1.9 min on 16 vCPUs (Intel Xeon).", "Together these used 57 vCPU-minutes."]}}